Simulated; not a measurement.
{"formula": "Ca2MgPN", "space_group": "P4/mmm", "property": "electronic permittivity and Born charges", "method": {"name": "HSE06 perturbation theory, with the ions held, on the structure from r²SCAN", "program": "dft", "known_error": "In our tests of HSE06 on 19 crystals without moments, the electronic permittivity was typically 2% from the measured one, and at worst 35% too low."}, "notes": ["The indices and the reflectance, at normal incidence, hold well below the gap and above the vibrations, and the polarisability is by Clausius and Mossotti's relation. A single permittivity is a mean over directions, and the single index and the reflectance follow from the mean electronic permittivity. The principal indices are listed lowest first, and the birefringence is their spread.", "Tensors have x along a and y in the plane of a and b, and a Born tensor is that of the atom at its site's listed position, with a row for each direction of the field."], "caution": "Some of these results are doubtful; see the notes after them.", "structure": {"cell": {"a": 4.75, "c": 4.126}, "sites": [["Ca", "2e", 0, 0.5, 0.5], ["Mg", "1a", 0, 0, 0], ["P", "1c", 0.5, 0.5, 0], ["N", "1b", 0, 0, 0.5]], "relaxed_in": "r²SCAN", "starting_structure": "a calculated one from the Alexandria database"}, "values": {"electronic_permittivity": 8.35, "refractive_index": 2.89, "principal_refractive_indices": [2.633, 3.011, 3.011], "birefringence": 0.377, "reflectance_below_the_gap": 0.236, "electronic_polarisability_Å3_per_formula_unit": 15.8, "electronic_permittivity_tensor": [[9.06, 0, 0], [0, 9.06, 0], [0, 0, 6.93]], "born_charges_e": [{"site": "Ca", "mean": 2.25, "tensor": [[2.71, 0, 0], [0, 2.01, 0], [0, 0, 2.04]]}, {"site": "Mg", "mean": 2.6, "tensor": [[2.88, 0, 0], [0, 2.88, 0], [0, 0, 2.03]]}, {"site": "P", "mean": -3.47, "tensor": [[-3.65, 0, 0], [0, -3.65, 0], [0, 0, -3.1]]}, {"site": "N", "mean": -3.64, "tensor": [[-3.95, 0, 0], [0, -3.95, 0], [0, 0, -3.01]]}]}, "ground_state": {"method": "r²SCAN", "program": "dft", "energy_above_hull_meV_per_atom": 62, "magnetic_order": "none"}, "notes_on_the_results": {"notes": ["Where the gap without exact exchange is narrow or closed, as it is here, HSE06's electronic permittivity can be far off.", "The structure's stability wasn't tested in HSE06. In r²SCAN a vibration at Γ is imaginary, at 45i cm⁻¹.", "The remaining notes are on the crystal's structure and ground state.", "In r²SCAN, a gap as narrow as this crystal's is often half the real one, or less."]}, "run_times": {"this_property": ["HSE06 single point (5 atoms, 96 k-points): 9 s on 16 vCPUs (Intel Xeon).", "HSE06 DFPT permittivity and Born charges with their ground state (5 atoms, 96 k-points, 800-point non-uniform k-mesh for the field's response in a reduced basis, 3×3×3 k-mesh for the exact exchange in that response): 4.9 min on 16 vCPUs (Intel Xeon).", "Together these used 81 vCPU-minutes."]}}